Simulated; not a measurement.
{"formula": "NiTa2O6", "space_group": "P4_2/mnm", "property": "the band gap in LAK, TASK, mTASK or HLE17, semilocal stand-ins for a hybrid", "method": {"name": "a meta-GGA made for gaps, starting from the crystal as relaxed in r²SCAN+U (U = 2.4 eV on Ni)", "program": "VASP 6.6.1", "settings": {"functional": "mTASK"}, "run_in": "mTASK", "in_general": "Each meta-GGA is self-consistent on the ground state's structure and magnetic order, without spin–orbit coupling. Against measured gaps, our mean signed errors for s–p semiconductors and for insulators over 4.5 eV were: TASK +0.1 and −0.5 eV, mTASK +0.4 and +0.5, LAK −0.2 and −2.4, HLE17 −0.3 and −1.7, and r²SCAN −0.6 and −2.5. All were low for oxides with empty d shells, and TASK averaged −0.7 in oxides and fluorides. VASP gives the levels, and our own scripts find the band edges. Any check in GPAW calls Libxc through a wrapper of our own for LAK and HLE17, and makes some of its PAW files afresh."}, "values": {"band_gap_in_mTASK_in_eV": 3.27, "excess_of_the_least_direct_gap_over_the_band_gap_in_mTASK_in_eV": 0}, "structure": {"cell": {"a": 4.73, "c": 9.114}, "sites": [["Ni", "2a", 0, 0, 0], ["Ta", "4e", 0, 0, 0.3314], ["O", "4f", 0.31, 0.31, 0], ["O", "8j", 0.2971, 0.2971, 0.3255]], "relaxed_in": "r²SCAN+U (U = 2.4 eV on Ni)", "starting_structure": "a measured one from the Crystallography Open Database"}, "notes_on_the_results": {"notes": ["Band gap in mTASK, by VASP, on the structure and in the magnetic order that r²SCAN+U gave: 3.27 eV, direct. That is in the zone of the magnetic cell, which is twice as large as the crystal's primitive cell and folds its bands.", "Band gap in r²SCAN+U itself, by our DFT code in the ground state: 3.37 eV, indirect.", "Moments within atomic spheres in mTASK: Ni 1.74 μB (r²SCAN+U has 1.71)."]}, "run_times": {"this_calculation": ["VASP, mTASK ground state and band-edge search, including its r²SCAN start (36 atoms, 24 k-points, spin-polarised): 72 min on 16 vCPUs (Intel Xeon)."]}}